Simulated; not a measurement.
{"formula": "Sc3MgIr4", "space_group": "R-3m", "property": "Mössbauer parameters", "of": {"nucleus": "193Ir"}, "method": {"name": "r²SCAN", "program": "dft", "known_error": "These runs use's own PAW data, which differ from the ground state's."}, "notes": ["Spin–orbit coupling is left out, which can move the gradients at and beside Ir. In our tests it moved some heavy elements' by next to nothing, and Bi's in Bi₂Se₃ by over half."], "structure": {"cell": {"a": 4.502, "c": 22.006}, "sites": [["Sc", "3a", 0, 0, 0], ["Sc", "6c", 0, 0, 0.2471], ["Mg", "3b", 0, 0, 0.5], ["Ir", "6c", 0, 0, 0.1243], ["Ir", "6c", 0, 0, 0.3746]], "relaxed_in": "r²SCAN", "starting_structure": "a calculated one from the Alexandria database"}, "values": {"sites": {"Ir1": {"isomer_shift_mm_per_s": 0.68, "quadrupole_splitting_mm_per_s": 1.12, "Vzz_1e21_V_per_m2": 7.28, "asymmetry": 0, "Vzz_axis": "along c (towards a neighbouring Sc)"}, "Ir2": {"isomer_shift_mm_per_s": 0.89, "quadrupole_splitting_mm_per_s": -0.7, "Vzz_1e21_V_per_m2": -4.54, "asymmetry": 0, "Vzz_axis": "along c (along its bonds to Mg and Sc)"}}, "mean_isomer_shift_mm_per_s": 0.78}, "ground_state": {"method": "r²SCAN", "program": "dft", "energy_above_hull_meV_per_atom": 0, "magnetic_order": "none"}, "notes_on_the_results": {"notes": ["The parameters are for atoms at rest. Velocities are for the γ ray of 73 keV. The splitting has the sign of eQVzz, for the ground level's tabulated quadrupole moment Q of +751 mb (Stone, IAEA, INDC(NDS)-0833, 2021). A site's number counts its element's sites in the structure's order.", "By Löwdin's projections in the DFT code, Ir1's d orbitals hold 8.28 electrons, and dxy + dx²−y² − (dxz + dyz)/2 − dz² is +0.06, with z along the axis of Vzz; Ir2's d orbitals hold 8.18 electrons, and dxy + dx²−y² − (dxz + dyz)/2 − dz² is −0.05, with z along the axis of Vzz. These counts move charge from anions to cations, so they compare only between sites with like neighbours, and to about 0.03 electron. A positive imbalance makes Vzz more positive, but uneven p orbitals, which aren't counted, often outweigh it.", "The isomer shift is against Ir metal, from the density at the nucleus by a straight line that is fitted to the measured shifts of 7 sites. So few sites make the known error itself unsure, and five of them are complex ions, which we calculated in salts of our own choice."]}, "run_times": {"this_property": ["r²SCAN single point with electric field gradients (8 atoms, 2,916 k-points): 2.2 min on 4 vCPUs (Intel Xeon).", "r²SCAN single point with electric field gradients on a coarser k-mesh as a check (8 atoms, 1,372 k-points): 55 s on 4 vCPUs (Intel Xeon).", "r²SCAN single point (8 atoms, 864 k-points): 25 s on 4 vCPUs (AMD EPYC).", "Together these used 14 vCPU-minutes."]}}